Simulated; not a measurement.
{"formula": "CdZnSeS", "space_group": "R3m", "property": "surface energy and band edges", "of": {"face": "(1 1 -2 0)", "termination": "CdZnSeS, with CdZnSeS at 2.02 Å beneath it as cut"}, "method": {"name": "r²SCAN on a slab, with HSE06 for the band edges that are marked so", "program": "dft", "known_error": "In our tests on ten faces, ionisation energies were on average 0.4 eV off in HSE06 and 0.8 in r²SCAN, and up to 1.1 and 1.7 too low (MgO), and seven faces' affinities 0.3 and 0.4 eV off on average, and up to 0.9 and 1.2; the surface energy is untested."}, "notes": ["The cut breaks 4.2 Cd–Se (2.59 Å) and 4.2 Zn–S (2.43 Å) bonds per nm², for the two new faces together.", "The slab is bare and stoichiometric. A learned potential (PET-OMat) chose its cut and starting positions, from which r²SCAN relaxed it, with its middle held. A reconstruction may have been missed.", "The remaining notes are on the crystal's structure and ground state.", "The gap in r²SCAN is typically 20 to 30% too narrow, by our tests."], "structure": {"cell": {"a": 4.045, "c": 20.293}, "sites": [["Cd", "3a", 0, 0, 0], ["Zn", "3a", 0, 0, 0.4908], ["Se", "3a", 0, 0, 0.6111], ["S", "3a", 0, 0, 0.1246]], "relaxed_in": "r²SCAN", "starting_structure": "a calculated one from the Alexandria database", "slab": {"atoms": 40, "thickness_A": 20.2, "surface_cell": {"a": 7.01, "b": 7.16, "gamma": 71.0}}}, "values": {"surface_energy_J_per_m2": 0.27, "ionisation_energy_eV": 5.61, "electron_affinity_eV": 4.5, "ionisation_energy_hse06_eV": 5.93, "electron_affinity_hse06_eV": 4.3, "gap_at_face_eV": 1.11, "tensile_surface_stress_averaged_over_directions_N_per_m": 0.6, "outer_atoms_move_out_from_slab_middle_A": {"Cd": -0.25, "S": -0.23, "Zn": -0.67, "Se": 0.46}}, "ground_state": {"method": "r²SCAN", "program": "dft", "energy_above_hull_meV_per_atom": 86, "magnetic_order": "none"}, "run_times": {"this_property": ["The learned potential PET-OMat, first guess at the structure, which DFT may not use (4 atoms): 16 s on 4 vCPUs (Intel Xeon).", "The learned potential PET-OMat, screening and relaxations of candidate slabs, 5 runs (at most 128 atoms): from 45 s (1 face) to 2.8 min (12 faces) on 16 vCPUs (AMD EPYC), summing to 7.0 min.", "r²SCAN relaxation in a fixed cell (28 atoms, 9 k-points, cell with vacuum, 5 steps): 82 s on 4 vCPUs (AMD EPYC 7R13).", "r²SCAN relaxation in a fixed cell, 3 runs (cell with vacuum): from 11 s (20 atoms, 8 k-points, 6 steps) to 27 s (28 atoms, 8 k-points, 7 steps) on 16 vCPUs, summing to 57 s.", "r²SCAN single point, 11 runs: from 3 s (4 atoms, 108 k-points) to 2.0 min (4 atoms, 2,254 k-points) on 4 vCPUs, summing to 7.9 min.", "r²SCAN single point, 12 runs: from 11 s (28 atoms, 15 k-points, cell with vacuum) to 3.5 min (32 atoms, 84 k-points, cell with vacuum) on 16 vCPUs, summing to 16 min.", "r²SCAN single point with band energies, 2 runs (cell with vacuum): 39 s (40 atoms, 9 k-points, bands at 20 k-points) and 73 s (28 atoms, 15 k-points, bands at 26 k-points) on 16 vCPUs.", "r²SCAN single point with band energies, 2 runs (4 atoms, bands at 1 k-point): 4 s (75 k-points) and 5 s (196 k-points) on 4 vCPUs (AMD EPYC).", "HSE06 single point (4 atoms, 196 k-points): 11 s on 16 vCPUs (AMD EPYC).", "HSE06 single point, 2 runs (cell with vacuum): 33 s (28 atoms, 4 k-points) and 37 s (20 atoms, 6 k-points) on 16 vCPUs.", "Together these used 7.8 vCPU-hours.", "These runs were for 6 cuts of its faces together."]}}